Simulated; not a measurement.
{"formula": "LiGaSe2", "space_group": "Pna2_1", "property": "an insulator's quasiparticle gap, as photoemission measures it", "method": {"name": "a repeat of G₀W₀, starting from the crystal as relaxed in r²SCAN", "program": "VASP 6.6.1", "settings": {"start": "r²SCAN"}, "as_run": ["G₀W₀ was repeated only on a coarser k-mesh and with the smaller bases, with no estimate of the repeat's own error. The corrections for finer meshes and for the largest basis are our DFT code's in both results, and are unchecked."], "by_quantity": ["band gap, least direct gap: G₀W₀ from r²SCAN"], "the_first_calculation_in_general": "One step of many-body perturbation theory corrects a starting functional's band edges for screened exchange and correlation. Excitons, phonons and spin–orbit coupling, which usually lower absorption edges, are left out. Started from r²SCAN it averaged 0.1 eV above 24 simple solids' measured gaps, and started from HSE06 0.3, scattering by 0.2. From r²SCAN, shallow filled d levels left gaps too narrow, by 1.4 eV in CuCl and 0.5 in ZnO, probably partly because our basis is incomplete. Our DFT code calculates the quasiparticle levels. Our own scripts extrapolate them in plane waves and k-points, interpolate the corrections onto the crystal's denser bands, and for heavy atoms may estimate spin–orbit coupling from its effect in r²SCAN."}, "notes": ["VASP repeated G₀W₀ from r²SCAN on the ground state's structure, with its own PAW files, on 2 k-points. VASP also repeated the runs that extrapolate the basis, up to a cutoff of 165 eV in the screening, on a coarse mesh. The corrections for finer meshes and higher cutoffs are our DFT code's."], "caution": "Some of these results are doubtful; see the notes after them.", "values": {"band_gap_by_G₀W₀_from_r²SCAN_in_eV": 3.81, "least_direct_gap_by_G₀W₀_from_r²SCAN_in_eV": 3.81, "excess_of_the_least_direct_gap_over_the_band_gap_by_G₀W₀_from_r²SCAN_in_eV": 0}, "structure": {"cell": {"a": 6.878, "b": 8.278, "c": 6.591}, "sites": [["Li", "4a", 0.0875, 0.1218, 0], ["Ga", "4a", 0.0729, 0.626, 0.0032], ["Se", "4a", 0.0662, 0.6184, 0.3704], ["Se", "4a", 0.0937, 0.1346, 0.3871]], "relaxed_in": "r²SCAN", "starting_structure": "a measured one from the Crystallography Open Database"}, "notes_on_the_results": {"notes": ["Band gap by G₀W₀: 3.81 eV with VASP's runs in place of those of our DFT code, against 3.78 from our DFT code alone.", "G₀W₀ was repeated only on a coarser k-mesh and with the smaller bases, with no estimate of the repeat's own error. The corrections for finer meshes and for the largest basis are our DFT code's in both results, and are unchecked."]}, "run_times": {"this_calculation": ["VASP, G₀W₀@r²SCAN quasiparticle energies with their ground state, 2 runs (16 atoms, 2 k-points): 12 min (1,056 bands, 105 eV screening cutoff) and 13 min (992 bands, 100 eV screening cutoff) on 16 vCPUs (AMD EPYC).", "VASP, G₀W₀@r²SCAN quasiparticle energies with their ground state (16 atoms, 2 k-points, 1,920 bands, 165 eV screening cutoff): 17 min on 60 vCPUs (Intel Xeon).", "Together these used 24 vCPU-hours."]}}